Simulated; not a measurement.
{"formula": "Si3N4", "space_group": "Fd-3m", "property": "sound speeds, the Debye temperature, and rough estimates of the thermal conductivity", "method": {"name": "Christoffel's equation for sound, starting from the crystal as relaxed in rev-vdW-DF2", "program": "VASP 6.6.1", "run_in": "rev-vdW-DF2", "by_quantity": ["Debye temperature, longitudinal speed of sound, transverse speed of sound: rev-vdW-DF2, from the elastic constants"], "in_general": "The elastic constants, from strained cells in the ground state's own method, give the speeds and the Debye temperature. Cahill's model gives the conductivity of a glass, and Slack's formula a rough one for the crystal, with no scattering calculated and the anharmonicity guessed from Poisson's ratio. In our test on 51 measured crystals, with r²SCAN's elastic constants, Slack's was typically off by a factor of 2.6, either way. The ground state's own program gives the stresses. Our own scripts fit the elastic constants to them, and apply the published formulas."}, "values": {"longitudinal_sound_speed_of_a_polycrystal_in_km/s": 12.64, "shear_sound_speed_of_a_polycrystal_in_km/s": 7.98, "Debye_mean_of_the_sound_speeds_in_km/s": 8.68, "highest_sound_speed_in_any_direction_in_km/s": 13.65, "lowest_sound_speed_in_any_direction_in_km/s": 6.51, "acoustic_impedance_of_a_polycrystal_in_MRayl": 50.1, "Debye_temperature_from_the_elastic_constants_in_K": 1273, "least_lattice_thermal_conductivity_at_300_K_by_Cahill's_model_in_W/(m_K)": 1.83, "lattice_thermal_conductivity_at_300_K_by_Slack's_formula_in_W/(m_K)": 116.4}, "structure": {"origin_choice": 2, "cell": {"a": 7.774}, "sites": [["Si", "8a", 0.125, 0.125, 0.125], ["Si", "16d", 0.5, 0.5, 0.5], ["N", "32e", 0.2575, 0.2575, 0.2575]], "relaxed_in": "rev-vdW-DF2", "starting_structure": "a calculated one from the Open Quantum Materials Database"}, "notes_on_the_results": {"notes": ["Sound, from the elastic constants by VASP's rev-vdW-DF2: in a polycrystal 12.64 km/s lengthwise and 7.98 in shear, from a bulk modulus of 297 GPa, a shear modulus of 252 GPa and a density of 3.97 g/cm³. Its acoustic impedance is 50.1 MRayl.", "The three waves' speeds in km/s are 11.47, 9.14 and 9.14 along a. Over all directions they range from 6.51 to 13.65.", "Debye temperature: 1273 K, from a mean speed of 8.68 km/s, which is over the single crystal's directions and weights the slowest waves most.", "Cahill's model gives 1.83 W/(m K) at 300 K for the conductivity that its lattice would have as a glass, which is roughly the least that it could have.", "Slack's formula gives 120 W/(m K) at 300 K, for 14 atoms in the primitive cell and a Grüneisen parameter of 1.18, which is only guessed from Poisson's ratio, 0.17. No scattering of phonons was calculated."]}, "run_times": {"this_calculation": ["The learned potential PET-OMat, finite-difference Hessian to precondition DFT's relaxation, 2 runs (14 atoms): 8 to 9 s each on 4 vCPUs (AMD EPYC).", "VASP, rev-vdW-DF2 relaxation in a fixed cell for the elastic constants, 2 runs (14 atoms, 6×6×6 k-mesh, 3 steps): 1.8 to 1.9 min each on 16 vCPUs (Intel Xeon).", "Together these used 60 vCPU-minutes."]}}